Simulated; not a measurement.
{"material": "ZrO2 with La on 6.25% of the cation sites and compensating vacancies on 1.56% of the O sites, stress-free", "series": ["Fluorite oxides with 2 La on cation sites and 1 anion vacancy, in a cell of 32 formula units, stress-free: the host changes", "ZrO2 with 2 X on cation sites and 1 anion vacancy, in a cell of 32 formula units, stress-free: the element X changes", "ZrO2 with 2n La on cation sites and n anion vacancies, in a cell of 32 formula units, stress-free: the number n changes", "ZrO2 with 2 La on cation sites and 1 anion vacancy, in a cell of 32 formula units, stress-free: the dopants' arrangement changes"], "method": "Plane-wave PAW DFT in our DFT code, with static nuclei, in a neutral periodic cell of 32 formula units, Zr30La2O63. Structures were searched with the learned potential PET-MAD, which also proposed the steps, and relaxed on r²SCAN+rVV10's forces at the k-point (¼, ¼, ¼). Values in r²SCAN, PBEsol and LDA are each relaxed again in that functional, on its own lattice, and HSE06's are single points on the r²SCAN+rVV10 structures. Energies, gaps and charges are taken on four k-points that include Γ, after a search for lower electronic states, which also tries spin in the main method, and in the others if the gap is narrow. A gap is between the last filled and the first empty level there, a defect's included. The smooth cutoff is centred at 570 eV, or 510 eV in HSE06. The cell's edges are free and its angles held, but for the monoclinic phase's own. The polar phase's long axis is a, its polar and spacer layers alternate along b, and its polar axis is c. Space groups are those of the pure oxides. Each phase was tested for a plateau by relaxing its atoms further, towards 0.001 eV/Å, and then its cell if they moved, and any fall of over 0.5 meV per formula unit was kept. The cations are in one fixed quasi-random arrangement. Coordinations are Hoppe's effective ones, with their weighted bond lengths. PET-MAD tried each compensating vacancy or guest anion on each site in turn, separately in each stress-free phase. The search for the tetragonal phase leans against forms in which Hf and Zr lose their eighth bond, and of two searches for a sevenfold phase, one that keeps it whole is preferred to one that half collapses. Two cells' levels are lined up by the mean electrostatic potential at their O atoms. There is no vibrational, surface or interface energy.", "known_errors": ["The checks against measurements give mean differences, for r²SCAN+rVV10 unless another method is named. Our marks were set beforehand. A value's is in brackets, and changes between compositions or stresses have to be within 50% of their size, with 80% going the right way.", "The polar phase's lattice constants, against measured ones of HfO2 with Ce, Y or Zr and of ZrO2: 0.6% off on 16 values (mark 1%). This met our marks.", "The HSE06 gap, against a film of Hf0.5Zr0.5O2: 6% too high on 1 value (mark 10%). This met our marks.", "The tetragonal phase's energy over the monoclinic's at 0 K, against the heats of that change in hot HfO2 and ZrO2: 28% too high on 2 values (mark 30%); the change is 98% off. This missed our marks.", "Whether the dopants with which one lab found a high remanent polarisation (Y, La, Sr, Ba, Nd, Sm and Er) favour polar over monoclinic HfO2, at 6.25%, more than those with a low one (Al, Ga, In, Mg, Co and Ni): 42 of 42 pairs go the right way. This met our marks. The order within either group wasn't tested.", "Which way HfO2's phases move with more Y, Sr, Ba, Mg or Ce, against experiment: 5 of 6 go the right way. This met our marks. The wrong one is Mg's.", "Other dopants weren't checked, nor the effects of vacancies or strain.", "VASP's r²SCAN+rVV10 differs by 6% on 23 energies (of 36 meV per formula unit on average).", "In undoped crystals, on 33 energies (of 47 meV per formula unit on average), the differences from the RPA are 6% for r²SCAN+rVV10, 33% for r²SCAN, 13% for PBEsol, 35% for LDA and 50% for HSE06.", "A doped cell's stress-free phases are searched twice, the second time harder. So a lower form may remain.", "Another quasi-random arrangement of the dopants changed 84 energies between phases by 24% on average, and 28 meV per formula unit at most."], "energy_over_the_polar_phase_meV_per_formula_unit": {"monoclinic (P2₁/c)": {"r²SCAN+rVV10": -9.7, "r²SCAN": -23.6, "PBEsol": -26.5, "LDA": -13.7, "HSE06": -33.6, "methods_agree_on_the_sign": "yes"}, "antipolar orthorhombic (Pbca)": {"r²SCAN+rVV10": -6.1, "r²SCAN": -2.4, "PBEsol": -4.0, "LDA": -6.1, "HSE06": 0.1, "methods_agree_on_the_sign": "too close to tell"}, "tetragonal (P4₂/nmc)": {"r²SCAN+rVV10": 0.3, "r²SCAN": 4.1, "PBEsol": -0.4, "LDA": -16.0, "HSE06": 4.1, "methods_agree_on_the_sign": "no"}}, "lowest_of_these": {"r²SCAN+rVV10": "monoclinic", "r²SCAN": "monoclinic", "PBEsol": "monoclinic", "LDA": "tetragonal", "HSE06": "monoclinic"}, "r²SCAN+rVV10_over_the_polar_phase_in_two_other_quasi_random_arrangements_searched_once_meV_per_formula_unit": [{"monoclinic": -10.7, "antipolar": -14.7, "tetragonal": -2.4}, {"monoclinic": -12.5, "antipolar": -11.2, "tetragonal": -7.9}], "changes": {"from": "ZrO2, stress-free", "the monoclinic (P2₁/c) phase's energy over the polar phase's, in meV per formula unit": {"r²SCAN+rVV10": 24.5, "r²SCAN": 26.8, "PBEsol": 26.2, "LDA": 25.8, "HSE06": 29.1, "methods_agree_on_the_sign": "yes"}, "the antipolar orthorhombic (Pbca) phase's energy over the polar phase's, in meV per formula unit": {"r²SCAN+rVV10": 7.7, "r²SCAN": 7.6, "PBEsol": 7.2, "LDA": 7.1, "HSE06": 7.5, "methods_agree_on_the_sign": "yes"}, "the tetragonal (P4₂/nmc) phase's energy over the polar phase's, in meV per formula unit": {"r²SCAN+rVV10": -26.5, "r²SCAN": -26.3, "PBEsol": -26.4, "LDA": -26.1, "HSE06": -27.6, "methods_agree_on_the_sign": "yes"}, "the polar phase's gap, in eV": {"r²SCAN+rVV10": -0.56, "r²SCAN": -0.52, "PBEsol": -0.47, "LDA": -0.52, "HSE06": -0.61, "methods_agree_on_the_sign": "yes"}, "the polar phase's last filled and first empty levels, in eV": {"HSE06": [0.01, -0.61]}}, "phases": {"polar orthorhombic (Pca2₁)": {"search": "PET-MAD relaxed 91 starts, of which 91 kept this phase, and r²SCAN+rVV10 refined 14.", "r²SCAN+rVV10": {"a_b_c_A": [5.3, 5.087, 5.129], "volume_per_cation_site_A3": 34.57, "by_element": {"La": {"coordination": 6.6, "bond_A": 2.395, "bader_charge_e": 2.14}, "Zr": {"coordination": 6.6, "bond_A": 2.144, "bader_charge_e": 2.68}, "O": {"coordination": 3.3, "bond_A": 2.149, "bader_charge_e": -1.35}}, "mean_anion_shifts_from_fluorite_A": {"tetragonal_along_a": 0.352, "polar_along_c": 0.275, "antipolar_along_c": 0.271}, "rms_shift_from_the_pure_phase_A": 0.13}, "r²SCAN": {"a_b_c_A": [5.317, 5.099, 5.143]}, "PBEsol": {"a_b_c_A": [5.284, 5.076, 5.116]}, "LDA": {"a_b_c_A": [5.239, 5.041, 5.076]}, "gap_eV": {"r²SCAN+rVV10": 3.84, "r²SCAN": 3.88, "PBEsol": 3.4, "LDA": 3.38, "HSE06": 4.91}, "lowest_sites_found": [{"what": "anion vacancy", "bonded_sites": ["La", "Zr", "Zr"], "nearest_dopant_A": 2.0}]}, "monoclinic (P2₁/c)": {"search": "PET-MAD relaxed 91 starts, of which 91 kept this phase, and r²SCAN+rVV10 refined 18.", "r²SCAN+rVV10": {"a_b_c_A": [5.297, 5.148, 5.271], "angles_deg": [90.0, 90.0, 98.5], "volume_per_cation_site_A3": 35.53, "by_element": {"La": {"coordination": 6.2, "bond_A": 2.364, "bader_charge_e": 2.14}, "Zr": {"coordination": 6.6, "bond_A": 2.143, "bader_charge_e": 2.68}, "O": {"coordination": 3.4, "bond_A": 2.149, "bader_charge_e": -1.34}}}, "r²SCAN": {"a_b_c_A": [5.343, 5.176, 5.267], "angles_deg": [90.0, 90.0, 98.9]}, "PBEsol": {"a_b_c_A": [5.308, 5.151, 5.25], "angles_deg": [90.0, 90.0, 99.1]}, "LDA": {"a_b_c_A": [5.246, 5.106, 5.22], "angles_deg": [90.0, 90.0, 98.9]}, "gap_eV": {"r²SCAN+rVV10": 3.96, "r²SCAN": 3.97, "PBEsol": 3.47, "LDA": 3.46, "HSE06": 5.0}, "last_filled_and_first_empty_levels'_shifts_from_the_polar_phase_eV": {"HSE06": [-0.03, 0.06]}, "lowest_sites_found": [{"what": "anion vacancy", "bonded_sites": ["La", "Zr", "Zr"], "nearest_dopant_A": 2.1}]}, "antipolar orthorhombic (Pbca)": {"search": "PET-MAD relaxed 91 starts, of which 91 kept this phase, and r²SCAN+rVV10 refined 6.", "r²SCAN+rVV10": {"a_b_c_A": [5.288, 5.061, 5.128], "volume_per_cation_site_A3": 34.31, "by_element": {"La": {"coordination": 6.5, "bond_A": 2.391, "bader_charge_e": 2.14}, "Zr": {"coordination": 6.7, "bond_A": 2.148, "bader_charge_e": 2.68}, "O": {"coordination": 3.4, "bond_A": 2.152, "bader_charge_e": -1.35}}}, "r²SCAN": {"a_b_c_A": [5.298, 5.075, 5.144]}, "PBEsol": {"a_b_c_A": [5.274, 5.052, 5.116]}, "LDA": {"a_b_c_A": [5.235, 5.015, 5.075]}, "gap_eV": {"r²SCAN+rVV10": 3.93, "r²SCAN": 3.99, "PBEsol": 3.48, "LDA": 3.45, "HSE06": 5.0}, "last_filled_and_first_empty_levels'_shifts_from_the_polar_phase_eV": {"HSE06": [-0.05, 0.04]}, "lowest_sites_found": [{"what": "anion vacancy", "bonded_sites": ["La", "Zr", "Zr"], "nearest_dopant_A": 2.0}]}, "tetragonal (P4₂/nmc)": {"search": "PET-MAD relaxed 91 starts, of which 91 kept this phase, and r²SCAN+rVV10 refined 18.", "r²SCAN+rVV10": {"a_b_c_A": [5.221, 5.12, 5.122], "volume_per_cation_site_A3": 34.23, "by_element": {"La": {"coordination": 7.2, "bond_A": 2.415, "bader_charge_e": 2.15}, "Zr": {"coordination": 6.6, "bond_A": 2.152, "bader_charge_e": 2.69}, "O": {"coordination": 3.3, "bond_A": 2.16, "bader_charge_e": -1.35}}, "rms_shift_from_the_pure_phase_A": 0.17, "share_of_Hf_and_Zr_with_eight_bonds_of_those_that_vacancies_allow": 0.95}, "r²SCAN": {"a_b_c_A": [5.249, 5.132, 5.132]}, "PBEsol": {"a_b_c_A": [5.198, 5.107, 5.109]}, "LDA": {"a_b_c_A": [5.132, 5.067, 5.071]}, "gap_eV": {"r²SCAN+rVV10": 4.37, "r²SCAN": 4.42, "PBEsol": 3.88, "LDA": 3.86, "HSE06": 5.5}, "last_filled_and_first_empty_levels'_shifts_from_the_polar_phase_eV": {"HSE06": [-0.05, 0.55]}, "lowest_sites_found": [{"what": "anion vacancy", "bonded_sites": ["La", "Zr", "Zr", "Zr"], "nearest_dopant_A": 2.1}]}, "non-polar orthorhombic (Pbcn)": {"search": "PET-MAD relaxed 147 starts, of which 0 kept this phase, and r²SCAN+rVV10 refined 2.", "not_found": "In r²SCAN+rVV10 it relaxed to a structure nearer to the polar phase. It ended 0.13 Å rms from the pure polar phase, with 0 atoms over 0.7 Å from its sites, and 8% of the way to another variant of it. That end lies at +0.0 meV per formula unit from the polar phase."}}, "r²SCAN+rVV10_structure_of_the_polar_phase": {"cell_A": [[10.6, 0.0, 0.0], [0.0, 10.173, 0.0], [0.0, 0.0, 10.257]], "fractional_positions": {"La": "0.0070 0.9999 0.0066; 0.2465 0.4936 0.2492", "Zr": "0.0150 0.0091 0.4989; 0.9798 0.2477 0.2550; 0.9809 0.2434 0.7517; 0.0120 0.5111 0.9998; 0.0153 0.5101 0.5026; 0.9875 0.7399 0.2518; 0.9832 0.7377 0.7454; 0.2373 0.0156 0.2568; 0.2335 0.0049 0.7445; 0.2606 0.2328 0.9819; 0.2635 0.2389 0.5069; 0.2336 0.5095 0.7504; 0.2668 0.7429 0.9975; 0.2651 0.7446 0.5007; 0.5146 0.0084 0.0020; 0.5166 0.0061 0.5033; 0.5029 0.2372 0.2602; 0.4860 0.2422 0.7523; 0.5133 0.5114 0.9941; 0.5128 0.5126 0.4958; 0.4863 0.7485 0.2483; 0.4841 0.7420 0.7484; 0.7403 0.0084 0.2496; 0.7339 0.0077 0.7513; 0.7614 0.2466 0.0008; 0.7659 0.2423 0.5035; 0.7328 0.5145 0.2506; 0.7314 0.5088 0.7460; 0.7649 0.7373 0.9945; 0.7652 0.7442 0.4996", "O": "0.1468 0.1621 0.1341; 0.1150 0.1501 0.3782; 0.1318 0.1424 0.6244; 0.1237 0.1524 0.8662; 0.0511 0.4132 0.1815; 0.1738 0.4044 0.4521; 0.0627 0.4135 0.6917; 0.1891 0.4151 0.9510; 0.1274 0.6603 0.1195; 0.1154 0.6457 0.3793; 0.1356 0.6429 0.6248; 0.1146 0.6387 0.8711; 0.0741 0.9147 0.2133; 0.1906 0.9193 0.4420; 0.0654 0.9075 0.6788; 0.1925 0.9024 0.9155; 0.3872 0.1414 0.1263; 0.3718 0.1125 0.3771; 0.3866 0.1088 0.6255; 0.3675 0.0994 0.8732; 0.4141 0.3556 0.4068; 0.3139 0.3374 0.6853; 0.4272 0.3437 0.9272; 0.3920 0.6223 0.1177; 0.3731 0.6215 0.3792; 0.3820 0.6042 0.6255; 0.3656 0.6078 0.8724; 0.3242 0.8595 0.1689; 0.4324 0.8495 0.4240; 0.3212 0.8409 0.6753; 0.4396 0.8410 0.9256; 0.6370 0.1434 0.1289; 0.6205 0.1409 0.3818; 0.6359 0.1436 0.6296; 0.6096 0.1435 0.8799; 0.5402 0.4109 0.1737; 0.6704 0.4025 0.4204; 0.5636 0.4065 0.6711; 0.6761 0.4082 0.9235; 0.6352 0.6426 0.1244; 0.6156 0.6460 0.3741; 0.6316 0.6426 0.6220; 0.6163 0.6447 0.8718; 0.5713 0.9136 0.1795; 0.6834 0.9078 0.4258; 0.5677 0.9078 0.6768; 0.6835 0.9120 0.9307; 0.8758 0.1233 0.1369; 0.8654 0.1072 0.3808; 0.8851 0.1073 0.6261; 0.8535 0.1186 0.8702; 0.8036 0.3493 0.1788; 0.9253 0.3458 0.4305; 0.8154 0.3435 0.6769; 0.9334 0.3394 0.9338; 0.8811 0.6104 0.1233; 0.8637 0.6080 0.3729; 0.8812 0.6062 0.6229; 0.8621 0.5940 0.8723; 0.8281 0.8514 0.1665; 0.9327 0.8398 0.4322; 0.8144 0.8416 0.6756; 0.9239 0.8211 0.9143"}}, "run_times": ["one phase's search with PET-MAD, and its r²SCAN+rVV10 relaxations in our DFT code, 16 runs (95 atoms): 494 to 3,604 s each on 4 vCPUs (AMD EPYC).", "tighter r²SCAN+rVV10 relaxations of the phases in our DFT code, 12 runs (95 atoms): 51 to 278 s each on 8 vCPUs (AMD EPYC, Intel Xeon).", "r²SCAN+rVV10 single points in our DFT code, with a search for lower electronic states and Bader charges (95 atoms): 1,022 s on 8 vCPUs (AMD EPYC).", "the phases, bands and saddle relaxed again in r²SCAN, in our DFT code, with steps from PET-MAD (95 atoms): 2,018 s on 4 vCPUs (AMD EPYC).", "tighter r²SCAN relaxations of the phases in our DFT code (95 atoms): 184 s on 8 vCPUs (AMD EPYC).", "r²SCAN single points in our DFT code, with a search for lower electronic states (95 atoms): 366 s on 8 vCPUs (AMD EPYC).", "the phases, bands and saddle relaxed again in PBEsol, in our DFT code, with steps from PET-MAD (95 atoms): 1,293 s on 4 vCPUs (AMD EPYC).", "tighter PBEsol relaxations of the phases in our DFT code (95 atoms): 399 s on 8 vCPUs (Intel Xeon).", "PBEsol single points in our DFT code, with a search for lower electronic states (95 atoms): 98 s on 8 vCPUs (AMD EPYC).", "the phases, bands and saddle relaxed again in LDA, in our DFT code, with steps from PET-MAD (95 atoms): 1,906 s on 4 vCPUs (AMD EPYC).", "tighter LDA relaxations of the phases in our DFT code (95 atoms): 226 s on 8 vCPUs (Intel Xeon).", "LDA single points in our DFT code, with a search for lower electronic states (95 atoms): 98 s on 8 vCPUs (AMD EPYC).", "HSE06 single points in our DFT code, with a search for lower electronic states (95 atoms): 61 s on one H200.", "one phase's search with PET-MAD, and its r²SCAN+rVV10 relaxations in our DFT code, 4 runs (95 atoms): 131 to 548 s each on 16 vCPUs (AMD EPYC).", "r²SCAN+rVV10 single points in our DFT code, with a search for lower electronic states, 2 runs (95 atoms): 122 to 125 s each on 8 vCPUs (AMD EPYC).", "HSE06 single points in our DFT code, with a search for lower electronic states (95 atoms): 13 s on one H100."]}